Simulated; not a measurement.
{"formula": "SrF2", "space_group": "Fm-3m", "property": "sound speeds, the Debye temperature, and rough estimates of the thermal conductivity", "method": {"name": "Christoffel's equation for sound, starting from the crystal as relaxed in PBE", "program": "dft", "run_in": "PBE", "by_quantity": ["Debye temperature, longitudinal speed of sound, transverse speed of sound: PBE, from the elastic constants"], "in_general": "The elastic constants, from strained cells in the ground state's own method, give the speeds and the Debye temperature. Cahill's model gives the conductivity of a glass, and Slack's formula a rough one for the crystal, with no scattering calculated and the anharmonicity guessed from Poisson's ratio. In our test on 51 measured crystals, with r²SCAN's elastic constants, Slack's was typically off by a factor of 2.6, either way. The ground state's own program gives the stresses. Our own scripts fit the elastic constants to them, and apply the published formulas."}, "values": {"longitudinal_sound_speed_of_a_polycrystal_in_km/s": 5.08, "shear_sound_speed_of_a_polycrystal_in_km/s": 2.77, "Debye_mean_of_the_sound_speeds_in_km/s": 3.08, "highest_sound_speed_in_any_direction_in_km/s": 5.28, "lowest_sound_speed_in_any_direction_in_km/s": 2.6, "acoustic_impedance_of_a_polycrystal_in_MRayl": 21.1, "Debye_temperature_from_the_elastic_constants_in_K": 358, "least_lattice_thermal_conductivity_at_300_K_by_Cahill's_model_in_W/(m_K)": 0.82, "lattice_thermal_conductivity_at_300_K_by_Slack's_formula_in_W/(m_K)": 8.5}, "structure": {"cell": {"a": 5.857}, "sites": [["Sr", "4a", 0, 0, 0], ["F", "8c", 0.25, 0.25, 0.25]], "relaxed_in": "PBE", "starting_structure": "a measured one from the Crystallography Open Database"}, "notes_on_the_results": {"notes": ["Sound, from the elastic constants by the DFT code's PBE: in a polycrystal 5.08 km/s lengthwise and 2.77 in shear, from a bulk modulus of 64.6 GPa, a shear modulus of 31.7 GPa and a density of 4.15 g/cm³. Its acoustic impedance is 21.1 MRayl.", "The three waves' speeds in km/s are 5.28, 2.60 and 2.60 along a. Over all directions they range from 2.60 to 5.28.", "Debye temperature: 358 K, from a mean speed of 3.08 km/s, which is over the single crystal's directions and weights the slowest waves most.", "Cahill's model gives 0.82 W/(m K) at 300 K for the conductivity that its lattice would have as a glass, which is roughly the least that it could have.", "Slack's formula gives 8.5 W/(m K) at 300 K, for 3 atoms in the primitive cell and a Grüneisen parameter of 1.71, which is only guessed from Poisson's ratio, 0.29. No scattering of phonons was calculated."]}, "run_times": {"this_calculation": ["PBE relaxation in a fixed cell for the elastic constants, 2 runs (3 atoms, 7×7×7 k-mesh, 3 steps): 6 s each on 4 vCPUs (Intel Xeon)."]}}